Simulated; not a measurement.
{"series": "GaN with 8 Ca on cation sites and 8 X on cation sites, in a cell of 48 formula units, as a film at -2% strain", "what_changes": "the element X", "about": "These values are gathered from the members' own records, and the series may have further members that aren't given here. A pair of members is compared in the methods that have both. The methods disagree on it if two put it in opposite orders, each by more than any stated margin, and it's otherwise too close to tell if one is within that margin. Signs are counted likewise. A percentage is null where the mean size is within the margin. Agreement between methods doesn't show that they're right.", "quantities": [{"quantity": "the wurtzite phase's gap, in eV", "methods_and_checks": ["DFT, from structures that the learned potential PET-MAD proposed. Each semilocal functional has its own relaxations, and any other method is a single point on those of r²SCAN+rVV10. A film is a bulk cell, strained from its own composition's stress-free wurtzite phase. The gap counts a defect's level. The nearest checks against measurements follow. The HSE06 gap, against AlScN, AlBN, AlYN and ZnMgO films: 12% off on 13 values (mark 10%); the changes are 39% off; 7 of 8 go the right way. This missed our marks."], "members": [{"member": "Ti", "r²SCAN+rVV10": 1.71, "r²SCAN": 1.72, "PBEsol": 1.44, "LDA": 1.4, "HSE06": 2.57}, {"member": "Zr", "r²SCAN+rVV10": 1.78, "r²SCAN": 1.78, "PBEsol": 1.39, "LDA": 1.52, "HSE06": 2.56}, {"member": "Hf", "r²SCAN+rVV10": 1.74, "r²SCAN": 1.74, "PBEsol": 1.34, "LDA": 1.5, "HSE06": 2.53}, {"member": "Si", "r²SCAN+rVV10": 1.88, "r²SCAN": 1.87, "PBEsol": 1.45, "LDA": 1.67, "HSE06": 2.74}], "agreement": {"margin": 0.03, "all methods": {"on_each_member's_sign": {"agree": 4, "disagree": 0}, "on_each_pair's_order": {"agree": 2, "disagree": 2, "too_close_to_tell": 2}}, "r²SCAN against r²SCAN+rVV10": {"on_each_member's_sign": {"agree": 4, "disagree": 0}, "on_each_pair's_order": {"agree": 5, "disagree": 0, "too_close_to_tell": 1}, "mean_difference": 0.0, "mean_absolute_difference_as_percent_of_the_mean_size": 0.3, "mean_absolute_difference_in_changes_between_members_as_percent_of_their_mean_size": 10.9}, "PBEsol against r²SCAN+rVV10": {"on_each_member's_sign": {"agree": 4, "disagree": 0}, "on_each_pair's_order": {"agree": 3, "disagree": 1, "too_close_to_tell": 2}, "mean_difference": -0.372, "mean_absolute_difference_as_percent_of_the_mean_size": 21.0, "mean_absolute_difference_in_changes_between_members_as_percent_of_their_mean_size": 89.1}, "LDA against r²SCAN+rVV10": {"on_each_member's_sign": {"agree": 4, "disagree": 0}, "on_each_pair's_order": {"agree": 4, "disagree": 0, "too_close_to_tell": 2}, "mean_difference": -0.255, "mean_absolute_difference_as_percent_of_the_mean_size": 14.3, "mean_absolute_difference_in_changes_between_members_as_percent_of_their_mean_size": 58.2}, "HSE06 against r²SCAN+rVV10": {"on_each_member's_sign": {"agree": 4, "disagree": 0}, "on_each_pair's_order": {"agree": 3, "disagree": 0, "too_close_to_tell": 3}, "mean_difference": 0.823, "mean_absolute_difference_as_percent_of_the_mean_size": 46.3, "mean_absolute_difference_in_changes_between_members_as_percent_of_their_mean_size": 56.4}}}, {"quantity": "the barrier to uniform reversal by the layered hexagonal structure, in meV per formula unit", "methods_and_checks": ["DFT, from structures that the learned potential PET-MAD proposed. Each semilocal functional has its own relaxations, and any other method is a single point on those of r²SCAN+rVV10. A film is a bulk cell, strained from its own composition's stress-free wurtzite phase. A barrier is its top over the starting state, so it leaves out the larger climb from any lower structure on the way. Barriers have no measured values. The nearest checks against measurements follow, for r²SCAN+rVV10. The steepest slope of a uniform reversal's energy against its polarisation, in stress-free cells, against alloy films' coercive fields: 4.0 times as large on 9 values (mark 50%). This missed our marks. In clamped AlScN it's 6 times. Films switch by nuclei and moving walls. That slope's relative changes, against those of coercive fields: the changes are 39% off; 12 of 14 go the right way. This met our marks."], "members": [{"member": "Ti", "r²SCAN+rVV10": 477.1, "r²SCAN": 468.0, "PBEsol": 448.0, "LDA": 466.3, "HSE06": 481.1}, {"member": "Zr", "r²SCAN+rVV10": 407.3, "r²SCAN": 397.7, "PBEsol": 384.5, "LDA": 400.5, "HSE06": 405.0}, {"member": "Hf", "r²SCAN+rVV10": 418.0, "r²SCAN": 408.6, "PBEsol": 395.0, "LDA": 412.7, "HSE06": 417.4}, {"member": "Si", "r²SCAN+rVV10": 542.4, "r²SCAN": 524.4, "PBEsol": 508.6, "LDA": 535.4, "HSE06": 529.9}], "agreement": {"margin": 2.0, "all methods": {"on_each_member's_sign": {"agree": 4, "disagree": 0}, "on_each_pair's_order": {"agree": 6, "disagree": 0}}, "r²SCAN against r²SCAN+rVV10": {"on_each_member's_sign": {"agree": 4, "disagree": 0}, "on_each_pair's_order": {"agree": 6, "disagree": 0}, "mean_difference": -11.5, "mean_absolute_difference_as_percent_of_the_mean_size": 2.5, "mean_absolute_difference_in_changes_between_members_as_percent_of_their_mean_size": 5.8}, "PBEsol against r²SCAN+rVV10": {"on_each_member's_sign": {"agree": 4, "disagree": 0}, "on_each_pair's_order": {"agree": 6, "disagree": 0}, "mean_difference": -27.2, "mean_absolute_difference_as_percent_of_the_mean_size": 5.9, "mean_absolute_difference_in_changes_between_members_as_percent_of_their_mean_size": 8.4}, "LDA against r²SCAN+rVV10": {"on_each_member's_sign": {"agree": 4, "disagree": 0}, "on_each_pair's_order": {"agree": 6, "disagree": 0}, "mean_difference": -7.48, "mean_absolute_difference_as_percent_of_the_mean_size": 1.6, "mean_absolute_difference_in_changes_between_members_as_percent_of_their_mean_size": 3.6}, "HSE06 against r²SCAN+rVV10": {"on_each_member's_sign": {"agree": 4, "disagree": 0}, "on_each_pair's_order": {"agree": 6, "disagree": 0}, "mean_difference": -2.85, "mean_absolute_difference_as_percent_of_the_mean_size": 1.1, "mean_absolute_difference_in_changes_between_members_as_percent_of_their_mean_size": 11.0}}}, {"quantity": "the barrier on the lowest free path found, in meV per formula unit", "methods_and_checks": ["DFT, from structures that the learned potential PET-MAD proposed. Each semilocal functional has its own relaxations, and any other method is a single point on those of r²SCAN+rVV10. A film is a bulk cell, strained from its own composition's stress-free wurtzite phase. A barrier is its top over the starting state, so it leaves out the larger climb from any lower structure on the way. On a free path the rows of atoms needn't reverse in step, so its barrier depends on the cell's size. The main method is r²SCAN+rVV10. The other methods have only the saddle that is highest in the main one. Barriers have no measured values. The nearest checks against measurements follow, for r²SCAN+rVV10. The steepest slope of a uniform reversal's energy against its polarisation, in stress-free cells, against alloy films' coercive fields: 4.0 times as large on 9 values (mark 50%). This missed our marks. In clamped AlScN it's 6 times. Films switch by nuclei and moving walls. That slope's relative changes, against those of coercive fields: the changes are 39% off; 12 of 14 go the right way. This met our marks."], "members": [{"member": "Ti", "r²SCAN+rVV10": 81.2, "r²SCAN": 77.6, "PBEsol": 74.7, "LDA": 80.0, "HSE06": 76.1}, {"member": "Zr", "r²SCAN+rVV10": 65.5, "r²SCAN": 60.7, "PBEsol": 62.6, "LDA": 67.1, "HSE06": 57.7}, {"member": "Hf", "r²SCAN+rVV10": 73.9, "r²SCAN": 70.3, "PBEsol": 68.7, "LDA": 72.4, "HSE06": 68.1}, {"member": "Si", "r²SCAN+rVV10": 85.8, "r²SCAN": 80.4, "PBEsol": 80.9, "LDA": 87.5, "HSE06": 78.3}], "agreement": {"margin": 2.0, "all methods": {"on_each_member's_sign": {"agree": 4, "disagree": 0}, "on_each_pair's_order": {"agree": 6, "disagree": 0}}, "r²SCAN against r²SCAN+rVV10": {"on_each_member's_sign": {"agree": 4, "disagree": 0}, "on_each_pair's_order": {"agree": 6, "disagree": 0}, "mean_difference": -4.35, "mean_absolute_difference_as_percent_of_the_mean_size": 5.7, "mean_absolute_difference_in_changes_between_members_as_percent_of_their_mean_size": 9.7}, "PBEsol against r²SCAN+rVV10": {"on_each_member's_sign": {"agree": 4, "disagree": 0}, "on_each_pair's_order": {"agree": 6, "disagree": 0}, "mean_difference": -4.87, "mean_absolute_difference_as_percent_of_the_mean_size": 6.4, "mean_absolute_difference_in_changes_between_members_as_percent_of_their_mean_size": 16.3}, "LDA against r²SCAN+rVV10": {"on_each_member's_sign": {"agree": 4, "disagree": 0}, "on_each_pair's_order": {"agree": 6, "disagree": 0}, "mean_difference": 0.15, "mean_absolute_difference_as_percent_of_the_mean_size": 2.0, "mean_absolute_difference_in_changes_between_members_as_percent_of_their_mean_size": 18.2}, "HSE06 against r²SCAN+rVV10": {"on_each_member's_sign": {"agree": 4, "disagree": 0}, "on_each_pair's_order": {"agree": 6, "disagree": 0}, "mean_difference": -6.55, "mean_absolute_difference_as_percent_of_the_mean_size": 8.6, "mean_absolute_difference_in_changes_between_members_as_percent_of_their_mean_size": 14.4}}}, {"quantity": "the polarisation that reverses by the layered hexagonal structure, in μC/cm²", "methods_and_checks": ["DFT, from structures that the learned potential PET-MAD proposed. Each semilocal functional has its own relaxations, and any other method is a single point on those of r²SCAN+rVV10. A film is a bulk cell, strained from its own composition's stress-free wurtzite phase. The nearest checks against measurements follow, for r²SCAN+rVV10. The polarisation, against the remanent one of AlScN, AlBN, AlYN, AlGdN, GaScN and ZnMgO films: 7% off on 15 values (mark 10%); the changes are 37% off; 6 of 6 go the right way. This met our marks."], "members": [{"member": "Ti", "r²SCAN+rVV10": 129.5, "r²SCAN": 128.8, "PBEsol": 129.4, "LDA": 132.0}, {"member": "Zr", "r²SCAN+rVV10": 123.3, "r²SCAN": 122.7, "PBEsol": 123.3, "LDA": 125.6}, {"member": "Hf", "r²SCAN+rVV10": 124.3, "r²SCAN": 123.7, "PBEsol": 124.2, "LDA": 126.7}, {"member": "Si", "r²SCAN+rVV10": 135.9, "r²SCAN": 134.9, "PBEsol": 135.5, "LDA": 138.5}], "agreement": {"margin": 0.3, "all methods": {"on_each_member's_sign": {"agree": 4, "disagree": 0}, "on_each_pair's_order": {"agree": 6, "disagree": 0}}, "r²SCAN against r²SCAN+rVV10": {"on_each_member's_sign": {"agree": 4, "disagree": 0}, "on_each_pair's_order": {"agree": 6, "disagree": 0}, "mean_difference": -0.725, "mean_absolute_difference_as_percent_of_the_mean_size": 0.6, "mean_absolute_difference_in_changes_between_members_as_percent_of_their_mean_size": 3.0}, "PBEsol against r²SCAN+rVV10": {"on_each_member's_sign": {"agree": 4, "disagree": 0}, "on_each_pair's_order": {"agree": 6, "disagree": 0}, "mean_difference": -0.15, "mean_absolute_difference_as_percent_of_the_mean_size": 0.1, "mean_absolute_difference_in_changes_between_members_as_percent_of_their_mean_size": 2.8}, "LDA against r²SCAN+rVV10": {"on_each_member's_sign": {"agree": 4, "disagree": 0}, "on_each_pair's_order": {"agree": 6, "disagree": 0}, "mean_difference": 2.45, "mean_absolute_difference_as_percent_of_the_mean_size": 1.9, "mean_absolute_difference_in_changes_between_members_as_percent_of_their_mean_size": 2.3}}}]}